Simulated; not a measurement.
{"formula": "La3AuSnS7", "space_group": "P6_3", "property": "refractive index and optical absorption", "method": {"name": "r²SCAN by independent particles, moved to HSE06's gap, without excitons, local fields, phonons or spin–orbit coupling", "program": "dft", "known_error": "In our tests on 54 crystals with direct gaps over 1.2 eV, it missed the refractive index measured below the gap by 3% on average, while Abbe numbers were about a quarter too high, and absorption near the edge was often only half the measured."}, "notes": ["If p, d or f levels of Au form a band edge, spin–orbit coupling mixes them, which can brighten a weak or forbidden transition, though not one that parity forbids, and can shrink the spread between polarisations. r²SCAN misplaces the f levels of La, so the transitions from or to them are unreliable.", "The onsets share the error of HSE06's gap. In our tests on 150 semiconductors to which it gave 1 to 4 eV, HSE06 missed the measured gap by 0.3 eV on average, and was up to about 1 eV too narrow in ionic ones.", "Coordinates of k are in the reciprocal axes of the conventional cell.", "The remaining notes are on the crystal's structure and ground state.", "The gap in r²SCAN is typically 20 to 30% too narrow, by our tests."], "caution": "Some of these results are doubtful; see the notes after them.", "values": {"refractive_index_at_long_wavelengths": 2.61, "electronic_permittivity": 6.81, "refractive_index_at_589_nm": 2.79, "refractive_index_at_589_nm_by_polarisation": {"across c": 2.82, "along c": 2.74}, "birefringence_at_long_wavelengths": 0.069, "birefringence_at_589_nm": 0.08, "abbe_number": 11, "onset_of_direct_absorption_at_1_per_μm_eV": 3.12, "onset_above_band_gap_eV": 0.33, "onset_of_direct_absorption_at_10_per_μm_eV": 3.41, "direct_absorption_at_589_nm_per_μm": 0, "efficiency_of_an_ideal_solar_cell_0.5_μm_thick_by_direct_absorption_percent": 3.2}, "structure": {"cell": {"a": 10.453, "c": 6.091}, "sites": [["La", "6c", 0.1312, 0.3579, 0], ["Au", "2a", 0, 0, 0.0366], ["Sn", "2b", "1/3", "2/3", 0.4216], ["S", "2b", "1/3", "2/3", 0.8089], ["S", "6c", 0.0947, 0.5776, 0.2548], ["S", "6c", 0.0996, 0.2656, 0.523]], "relaxed_in": "r²SCAN", "starting_structure": "a guess, made by putting other elements into another crystal's structure, and relaxing or resizing it with learned potentials"}, "ground_state": {"method": "r²SCAN", "program": "dft", "energy_above_hull_meV_per_atom": 0, "magnetic_order": "none"}, "notes_on_the_results": {"notes": ["Every transition is moved up by 0.65 eV, which makes the least direct gap 2.91 eV, as in HSE06. The band gap in HSE06 is 2.80 eV, and without phonons nothing is absorbed between the two.", "The transition across r²SCAN's least direct gap, at a point near k = (0, 0, 0.33), is forbidden or nearly so: its Kane energy 2|p|²/m is under 0.01 eV. The first transition at that point whose mean Kane energy is 1 eV or more lies 0.85 eV higher.", "Some polarisation reaches 1 per μm at 3.10 eV, and at 3.21 eV all of them do, a spread of 0.12 eV. By axis, it is first reached at 3.10 eV across c and 3.21 eV along c.", "Up to 10 eV, the mean ε₂, smoothed, has peaks of 8.7 at 4.3 eV, 9.5 at 4.9 eV and 9.7 at 6.4 eV.", "Sunlight (AM1.5G) offers 3.1 mA/cm² above the band gap of 2.80 eV, of which a film 500 nm thick on a mirror, with no reflection at its front, absorbs 1.4 by direct transitions. With only the radiative loss of a perfect absorber with that gap, a film's efficiency would be 3.2%.", "Spin–orbit coupling, which is left out, narrows the least direct gap by 0.06 eV, and may move the onsets by as much."]}, "run_times": {"this_property": ["HSE06 single point with band energies (24 atoms, 36 k-points, bands at 6 k-points): 1.7 min on 32 vCPUs (AMD EPYC).", "r²SCAN single point with independent-particle optics, 2 runs (24 atoms, 45 k-points): 61 s (1 k-point for the optics, 113 empty bands) and 23 min (178 empty bands) on 4 vCPUs (AMD EPYC).", "Together these used 2.5 vCPU-hours."]}}